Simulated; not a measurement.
{"formula": "Y3RuZn2", "space_group": "P4/mmm", "property": "Bader charges", "method": {"name": "r²SCAN, with Bader's analysis of the density", "program": "our DFT code", "known_error": "In our tests on over 100 crystals, our DFT code's and VASP's mean charges of an element differed by 0.01 e in the median, and by about 0.3 e at most, in perchlorates, where our DFT code's match a calculation with all the electrons."}, "notes": ["Sites are numbered by element in the order of the structure's list, and are given only where an element's atoms differ by 0.05 e or more.", "A Bader charge is not an oxidation state: in a salt it's usually smaller, and in an alloy it also counts how the atoms share the space.", "Our own script averages the atoms' charges, and gives any maximum of the density on a bond between two like atoms of a non-metal or metalloid to those atoms.", "Electrons between the atoms, as in an electride, count as an atom's unless the density has a maximum there."], "caution": "The crystal's structure or ground state is in some doubt; see the notes after the results.", "structure": {"cell": {"a": 3.5, "c": 10.591}, "sites": [["Y", "1a", 0, 0, 0], ["Y", "2g", 0, 0, 0.3463], ["Ru", "1d", 0.5, 0.5, 0.5], ["Zn", "2h", 0.5, 0.5, 0.1706]], "relaxed_in": "r²SCAN", "starting_structure": "a calculated one from the Alexandria database"}, "values": {"mean_charges_e": {"Y": 1.5, "Ru": -1.86, "Zn": -1.32}, "charges_of_unlike_sites_e": {"Y1": 1.46, "Y2": 1.52}, "mean_basin_volumes_Å3": {"Y": 16.4, "Ru": 27.7, "Zn": 26.4}}, "ground_state": {"method": "r²SCAN", "program": "our DFT code", "energy_above_hull_meV_per_atom": 6, "magnetic_order": "none"}, "notes_on_the_results": {"notes": ["The remaining notes are on the crystal's structure and ground state.", "Another structure of this formula, one built by analogy with a form of Y₃RuRh₂, in space group Cmmm, lies 6 meV per atom below the crystal."]}, "run_times": {"this_property": ["Our DFT code, r²SCAN single point with Bader charges (6 atoms, 726 k-points): 13 s on 4 vCPUs (AMD EPYC)."]}}